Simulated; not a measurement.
{"formula": "Sr3PtAu", "space_group": "Cmmm", "property": "plasma frequency and Fermi velocity", "method": {"name": "r²SCAN", "program": "The DFT code and BoltzTraP2 26.3.1", "known_error": "In our tests on 28 metals, its plasma frequencies missed the measured ones by 13% in the median and were mostly too high, most of all in the magnets Fe and FeSn, at 1.7 and 2.6 times the measured."}, "notes": ["BoltzTraP2 interpolated the bands from 279 irreducible k-points. The sums over the Fermi surface are at 300 K, without spin–orbit coupling. The plasma frequency is Drude's, unscreened. All electrons are taken to have one mean free path λ, which isn't calculated. Correlations that make electrons heavier are left out."], "values": {"plasma_frequency_eV": 1.76, "rms_fermi_velocity_1e5_m_per_s": 3.37, "resistivity_times_mean_free_path_1e-16_ohm_m2": 59.4, "lowest_plasma_frequency_eV": 1.76, "highest_plasma_frequency_eV": 1.78, "resistivity_times_mean_free_path_along_best_axis_1e-16_ohm_m2": 56.8, "resistivity_times_mean_free_path_along_worst_axis_1e-16_ohm_m2": 62.0}, "structure": {"cell": {"a": 10.55, "b": 14.982, "c": 4.307}, "sites": [["Sr", "4i", 0, 0.3467, 0], ["Sr", "8q", 0.1832, 0.1231, 0.5], ["Pt", "4e", 0.25, 0.25, 0], ["Au", "2a", 0, 0, 0], ["Au", "2c", 0.5, 0, 0.5]], "relaxed_in": "r²SCAN", "starting_structure": "a calculated one from the Alexandria database"}, "ground_state": {"method": "r²SCAN", "program": "dft", "energy_above_hull_meV_per_atom": 104, "magnetic_order": "none"}, "notes_on_the_results": {"notes": ["The plasma frequency is 1.78 eV along c, 1.76 along a and 1.76 along b, with a root mean square of 1.76. On their own k-mesh, these sums have 0.36 states per eV and atom at the Fermi level.", "The resistivity times λ is 56.8 × 10⁻¹⁶ Ω m² along c, 59.6 along a and 62.0 along b, with a harmonic mean of 59.4.", "The remaining notes are on the crystal's structure and ground state.", "Another structure of this formula, one from Alexandria in space group P2_1/c, lies 87 meV per atom below the crystal."]}, "run_times": {"this_property": ["r²SCAN single point with band energies, 5 runs (10 atoms, 144 k-points): from 12 s (bands at 54 k-points) to 32 s (bands at 320 k-points) on 16 vCPUs (Intel Xeon), summing to 1.8 min.", "BoltzTraP2, band interpolation and Boltzmann transport, 3 runs (10 atoms, 6 bands): from 3 s (54 irreducible k-points) to 4 s (279 irreducible k-points) on 4 vCPUs (AMD EPYC), summing to 10 s.", "Together these used 29 vCPU-minutes."]}}